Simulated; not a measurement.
{"formula": "Sc5IrAu4", "space_group": "P4/mmm", "property": "electric field gradients and quadrupole couplings", "method": {"name": "r²SCAN", "program": "dft", "known_error": "These runs use's own PAW data, which differ from the ground state's."}, "notes": ["The gradients are for atoms at rest. Vzz is the tensor's principal value of largest size. A coupling is the size of eQVzz/h, for the isotope's tabulated quadrupole moment Q (Stone, IAEA, INDC(NDS)-0833, 2021). A site's number counts its element's sites in the structure's order.", "Spin–orbit coupling is left out, which can move the gradients at and beside Ir and Au. In our tests it moved some heavy elements' by next to nothing, and Bi's in Bi₂Se₃ by over half."], "caution": "Some of these results are doubtful; see the notes after them.", "values": {"sites": {"Sc1": {"Vzz_1e21_V_per_m2": 0.28, "asymmetry": 0.0, "isotope": "45Sc", "quadrupole_coupling_size_MHz": 1.48, "highest_NQR_line_MHz": 0.317}, "Sc2": {"Vzz_1e21_V_per_m2": -0.4, "asymmetry": 0.0, "isotope": "45Sc", "quadrupole_coupling_size_MHz": 2.11, "highest_NQR_line_MHz": 0.452}, "Sc3": {"Vzz_1e21_V_per_m2": 0.3, "asymmetry": 0.0, "isotope": "45Sc", "quadrupole_coupling_size_MHz": 1.58, "highest_NQR_line_MHz": 0.338}, "Ir": {"Vzz_1e21_V_per_m2": -1.97, "asymmetry": 0.0, "isotope": "191Ir", "quadrupole_coupling_size_MHz": 38.8, "highest_NQR_line_MHz": 19.4}, "Au1": {"Vzz_1e21_V_per_m2": -1.42, "asymmetry": 0.0, "Vzz_axis": "along c", "isotope": "197Au", "quadrupole_coupling_size_MHz": 18.8, "highest_NQR_line_MHz": 9.42}, "Au2": {"Vzz_1e21_V_per_m2": -1.47, "asymmetry": 0.0, "Vzz_axis": "along c", "isotope": "197Au", "quadrupole_coupling_size_MHz": 19.4, "highest_NQR_line_MHz": 9.7}}}, "structure": {"cell": {"a": 3.32, "c": 17.054}, "sites": [["Sc", "1a", 0, 0, 0], ["Sc", "2g", 0, 0, 0.2042], ["Sc", "2g", 0, 0, 0.4085], ["Ir", "1d", 0.5, 0.5, 0.5], ["Au", "2h", 0.5, 0.5, 0.1005], ["Au", "2h", 0.5, 0.5, 0.3056]], "relaxed_in": "r²SCAN", "starting_structure": "a calculated one from the Alexandria database"}, "ground_state": {"method": "r²SCAN", "program": "dft", "energy_above_hull_meV_per_atom": 15, "magnetic_order": "none"}, "notes_on_the_results": {"notes": ["At Au2, a coarser mesh of k-points changes the gradient by 11%.", "By Löwdin's projections in the DFT code, Au1's d orbitals hold 9.60 electrons, and dxy + dx²−y² − (dxz + dyz)/2 − dz² is +0.01, with z along the axis of Vzz; Au2's d orbitals hold 9.60 electrons, and dxy + dx²−y² − (dxz + dyz)/2 − dz² is +0.01, with z along the axis of Vzz. These counts move charge from anions to cations, so they compare only between sites with like neighbours, and to about 0.03 electron. A positive imbalance makes Vzz more positive, but uneven p orbitals, which aren't counted, often outweigh it.", "The gradient at Au1 and Au2 is less sure than the known error says. Those of linear gold(I) were 11 to 38% too small, and those of square-planar gold(III) up to 1.9 mm/s off, most of all where the measured one is near zero.", "The gradient at Ir is less sure than the known error says.", "At Sc1, Sc2, Sc3 and Ir, a coarser mesh of k-points may change the gradient by up to a quarter, or by 0.04 × 10²¹ V/m² where it is small."]}, "run_times": {"this_property": ["r²SCAN single point with electric field gradients (10 atoms, 2,166 k-points): 66 s on 4 vCPUs (Intel Xeon).", "r²SCAN single point with electric field gradients on a coarser k-mesh as a check (10 atoms, 1,024 k-points): 44 s on 4 vCPUs (Intel Xeon).", "r²SCAN single point (10 atoms, 484 k-points): 25 s on 4 vCPUs (AMD EPYC).", "Together these used 9.0 vCPU-minutes."]}}